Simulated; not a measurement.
{"material": "amorphous Ge₀.₆Ba₀.₄O₁.₆ on 4H-SiC", "family": "amorphous insulators on GaN and silicon carbide", "design": {"channel": "4H-SiC", "host": "Ge", "guest": "Ba", "share": 0.4, "nitrogen": 0}, "what": "one cell of amorphous Ge₀.₆Ba₀.₄O₁.₆", "formula": "Ba16Ge24O64", "method": "Quenched from the melt with the learned potential PET-MAD, which also gave the vibrations, and relaxed with its cell in r²SCAN (our DFT code). The gap with vibrations is from one snapshot, so its difference from the gap at rest is noisy. A gap is at Γ. It passes over one filled level for every 20 anions, and up to as many empty ones that are spread over fewer than ten atoms. The optical permittivity is from r²SCAN in VASP.", "check_against_measurements": {"summary": "Barriers for holes were compared with 18 photoemission values from three groups, mostly of simple oxides on GaN. A change of insulator within one group's values was 0.63 eV off, against 1.03 eV for predicting no change, but among the metal oxides alone it was hardly better than predicting no change. Barriers for electrons failed the same check (1.6 eV off, no better than no change), and oxynitrides, the interface's own dipole and the other properties are unchecked.", "properties": {"barrier for holes": {"bar": "missed, with an error in a change of 0.63 eV, where 0.5 was allowed and predicting no change gives 1.03", "least_change_taken_as_resolved": "0.65 eV"}}, "failed": {"barrier for electrons": "an error in a change of 1.63 eV, against a bar of 0.50 and 1.60 for predicting no change"}}, "known_limit": "Against 12 measured cases on GaN and SiC, ten of this method's conduction edges were within about 0.8 eV, as often high as low. MgO's was about 3 eV too low, and that of an oxide of Al and Ti 1.5 eV too high. So a change in the barrier for electrons between insulators was no better than predicting none.", "caveats": ["By our own rule, a cell is partly crystallised if its cations' strongest Bragg peak is over half a perfect crystal's. Glassy ones have 0.15 to 0.4 of it, and some lie between.", "The hybrid's gaps of these glasses can miss those of real films by about 2 eV either way. Silica's is 9.9 eV against a measured 8.9 (Afanas'ev and Stesmans, 2000), and MgO's barriers on GaN are 2.3 eV for holes and 0.1 for electrons, against a measured 1.2 and 2.8 (Supardan and colleagues, 2019)."], "quench_ps": 13.8, "partly_crystallised": false, "density_g_cm3": 4.713, "optical_permittivity_zz": 2.981, "gap_ev": {"r2scan": 3.544, "hse06": 4.665, "dielectric_dependent_pbe0": 6.255, "dielectric_dependent_pbe0_with_vibrations": 6.076}, "cations": {"Ba": {"anions_around": 6.625, "median_bond_angstrom": 2.804}, "Ge": {"anions_around": 4.125, "median_bond_angstrom": 1.774}}, "largest_force_left_ev_angstrom": 0.038, "structure_from_learned_potential": {"lattice_angstrom": [[12.102, 0.0, 0.0], [0.0, 12.102, 0.0], [0.0, 0.0, 12.102]], "sites_fractional": [["O", 0.4544, 0.373, 0.7356], ["Ba", 0.8583, 0.5149, 0.843], ["Ge", 0.6897, 0.9661, 0.5526], ["Ba", 0.5829, 0.226, 0.5017], ["O", 0.179, 0.9508, 0.5654], ["O", 0.9791, 0.2866, 0.5582], ["O", 0.141, 0.1663, 0.1155], ["Ba", 0.1855, 0.3009, 0.486], ["Ba", 0.0267, 0.2162, 0.7858], ["Ge", 0.0575, 0.7157, 0.7281], ["O", 0.0715, 0.5408, 0.0871], ["O", 0.2096, 0.942, 0.2005], ["Ba", 0.5957, 0.4651, 0.2256], ["Ge", 0.3424, 0.2749, 0.7299], ["O", 0.3663, 0.5043, 0.1547], ["O", 0.7844, 0.902, 0.4661], ["O", 0.1411, 0.8336, 0.7726], ["O", 0.8397, 0.3292, 0.7315], ["Ge", 0.9581, 0.5491, 0.1769], ["O", 0.6114, 0.5099, 0.8498], ["Ge", 0.3362, 0.9599, 0.2733], ["Ba", 0.8497, 0.8843, 0.7781], ["O", 0.5076, 0.6986, 0.6366], ["O", 0.7329, 0.2626, 0.1197], ["O", 0.8454, 0.4624, 0.1371], ["Ge", 0.4006, 0.5883, 0.0451], ["O", 0.3582, 0.1035, 0.2897], ["Ge", 0.4764, 0.5864, 0.5399], ["O", 0.7358, 0.0841, 0.6215], ["Ba", 0.4059, 0.9767, 0.6287], ["O", 0.5406, 0.313, 0.9442], ["O", 0.9975, 0.978, 0.1299], ["Ge", 0.2025, 0.8396, 0.4694], ["O", 0.9066, 0.6902, 0.1531], ["O", 0.5687, 0.1058, 0.1791], ["O", 0.903, 0.3185, 0.9607], ["O", 0.3368, 0.2384, 0.8747], ["Ba", 0.2128, 0.5845, 0.2892], ["O", 0.1533, 0.6063, 0.7066], ["O", 0.9795, 0.7697, 0.6247], ["O", 0.5459, 0.6018, 0.0474], ["Ge", 0.7883, 0.7448, 0.0885], ["Ge", 0.7201, 0.5164, 0.5032], ["O", 0.3066, 0.6923, 0.0186], ["Ge", 0.8784, 0.9936, 0.0463], ["O", 0.5613, 0.9858, 0.4903], ["Ba", 0.9093, 0.0927, 0.4571], ["O", 0.739, 0.1536, 0.3411], ["O", 0.5462, 0.0981, 0.9189], ["Ba", 0.528, 0.9133, 0.0282], ["O", 0.9991, 0.554, 0.3105], ["O", 0.6807, 0.7904, 0.1646], ["Ge", 0.1197, 0.9593, 0.6982], ["O", 0.8489, 0.8535, 0.0058], ["O", 0.3836, 0.502, 0.9189], ["O", 0.7083, 0.6719, 0.5424], ["O", 0.3658, 0.9079, 0.8391], ["O", 0.5805, 0.4847, 0.5523], ["O", 0.7483, 0.359, 0.5027], ["Ba", 0.9077, 0.7072, 0.431], ["O", 0.2077, 0.3144, 0.7051], ["O", 0.7179, 0.6811, 0.7823], ["O", 0.3578, 0.5422, 0.6162], ["O", 0.9941, 0.0226, 0.6899], ["O", 0.1131, 0.7788, 0.3818], ["Ge", 0.4569, 0.1896, 0.2244], ["Ge", 0.2754, 0.0004, 0.8958], ["Ge", 0.4442, 0.1869, 0.9656], ["Ge", 0.2276, 0.596, 0.5797], ["O", 0.3434, 0.0686, 0.0032], ["O", 0.9873, 0.6857, 0.8484], ["Ba", 0.5865, 0.7975, 0.3538], ["Ge", 0.7089, 0.1421, 0.2052], ["O", 0.2618, 0.7395, 0.5608], ["Ba", 0.2273, 0.3724, 0.0467], ["O", 0.6594, 0.8704, 0.6681], ["Ba", 0.721, 0.1995, 0.8615], ["O", 0.4074, 0.2461, 0.0992], ["O", 0.3906, 0.1852, 0.6281], ["O", 0.8839, 0.0597, 0.9208], ["Ba", 0.3503, 0.7031, 0.7996], ["Ge", 0.4954, 0.4228, 0.8643], ["O", 0.9465, 0.2534, 0.197], ["Ge", 0.0856, 0.234, 0.2401], ["O", 0.4997, 0.2906, 0.3135], ["O", 0.4522, 0.626, 0.4066], ["O", 0.5379, 0.7524, 0.8841], ["O", 0.0861, 0.1521, 0.3546], ["O", 0.7676, 0.0305, 0.1301], ["O", 0.4403, 0.8843, 0.2177], ["Ge", 0.8667, 0.3225, 0.0982], ["O", 0.1663, 0.3509, 0.2523], ["O", 0.3186, 0.9061, 0.4093], ["O", 0.8507, 0.5141, 0.5883], ["Ge", 0.1351, 0.0229, 0.108], ["Ge", 0.6224, 0.6438, 0.9155], ["Ba", 0.0933, 0.7486, 0.0239], ["O", 0.7248, 0.554, 0.3655], ["O", 0.1691, 0.5172, 0.4814], ["O", 0.2056, 0.0548, 0.7746], ["Ge", 0.8639, 0.3641, 0.5931], ["O", 0.7513, 0.6444, 0.9885], ["O", 0.1546, 0.9638, 0.975], ["Ge", 0.6496, 0.7239, 0.6632]]}, "structure_after_r2scan": {"lattice_angstrom": [[12.109, 0.136, -0.04], [0.136, 12.128, -0.078], [-0.04, -0.078, 11.913]], "sites_fractional": [["O", 0.4635, 0.3634, 0.7351], ["Ba", 0.862, 0.5159, 0.8448], ["Ge", 0.6887, 0.9691, 0.5547], ["Ba", 0.5843, 0.2344, 0.511], ["O", 0.1778, 0.9468, 0.5623], ["O", 0.9836, 0.2856, 0.5558], ["O", 0.1354, 0.1665, 0.1079], ["Ba", 0.1909, 0.2929, 0.4863], ["Ba", 0.0273, 0.2193, 0.7845], ["Ge", 0.0596, 0.7161, 0.7299], ["O", 0.0653, 0.5378, 0.0812], ["O", 0.2086, 0.9449, 0.2041], ["Ba", 0.5942, 0.4569, 0.2199], ["Ge", 0.3426, 0.2778, 0.7302], ["O", 0.3667, 0.5016, 0.1517], ["O", 0.7928, 0.9066, 0.476], ["O", 0.1423, 0.834, 0.7729], ["O", 0.8415, 0.3337, 0.7268], ["Ge", 0.9552, 0.547, 0.176], ["O", 0.6148, 0.5068, 0.851], ["Ge", 0.337, 0.9595, 0.2744], ["Ba", 0.8506, 0.8846, 0.7734], ["O", 0.5062, 0.702, 0.6332], ["O", 0.7294, 0.2656, 0.1283], ["O", 0.8419, 0.4634, 0.1342], ["Ge", 0.3993, 0.5882, 0.0441], ["O", 0.3577, 0.1025, 0.2965], ["Ge", 0.4757, 0.5857, 0.5396], ["O", 0.7277, 0.0864, 0.6314], ["Ba", 0.4053, 0.9792, 0.6223], ["O", 0.5402, 0.3162, 0.9533], ["O", 0.999, 0.9749, 0.1274], ["Ge", 0.2035, 0.8335, 0.4663], ["O", 0.9049, 0.6904, 0.159], ["O", 0.5681, 0.1083, 0.183], ["O", 0.8967, 0.3132, 0.96], ["O", 0.339, 0.2399, 0.8757], ["Ba", 0.2121, 0.5751, 0.2902], ["O", 0.1551, 0.6041, 0.7109], ["O", 0.9833, 0.7694, 0.6224], ["O", 0.5442, 0.6018, 0.0485], ["Ge", 0.7876, 0.7467, 0.0912], ["Ge", 0.7219, 0.5195, 0.4979], ["O", 0.3023, 0.6917, 0.0196], ["Ge", 0.8766, 0.9929, 0.0467], ["O", 0.5629, 0.9866, 0.4854], ["Ba", 0.9142, 0.0913, 0.4573], ["O", 0.7367, 0.1538, 0.3497], ["O", 0.5501, 0.1015, 0.9176], ["Ba", 0.534, 0.9175, 0.0271], ["O", 0.9983, 0.5477, 0.3114], ["O", 0.6805, 0.796, 0.1681], ["Ge", 0.1196, 0.9585, 0.6973], ["O", 0.8463, 0.8531, 0.0069], ["O", 0.3848, 0.5041, 0.9133], ["O", 0.7076, 0.675, 0.5391], ["O", 0.3701, 0.9113, 0.8333], ["O", 0.5851, 0.4878, 0.553], ["O", 0.7522, 0.3627, 0.4955], ["Ba", 0.9074, 0.7086, 0.428], ["O", 0.2082, 0.3242, 0.7105], ["O", 0.7162, 0.679, 0.7818], ["O", 0.3621, 0.5393, 0.6203], ["O", 0.9936, 0.0243, 0.6877], ["O", 0.1137, 0.7757, 0.3753], ["Ge", 0.4536, 0.1895, 0.2317], ["Ge", 0.2786, 0.002, 0.8948], ["Ge", 0.4468, 0.1888, 0.9689], ["Ge", 0.229, 0.5893, 0.5827], ["O", 0.3474, 0.0701, 0.0033], ["O", 0.9866, 0.6907, 0.8501], ["Ba", 0.5811, 0.7912, 0.3543], ["Ge", 0.7075, 0.144, 0.211], ["O", 0.2597, 0.7321, 0.5594], ["Ba", 0.2276, 0.3735, 0.0411], ["O", 0.6554, 0.8722, 0.669], ["Ba", 0.7202, 0.2002, 0.8496], ["O", 0.4048, 0.2464, 0.1045], ["O", 0.3825, 0.1883, 0.6215], ["O", 0.8791, 0.058, 0.92], ["Ba", 0.3493, 0.708, 0.799], ["Ge", 0.4991, 0.4223, 0.8651], ["O", 0.9438, 0.2554, 0.201], ["Ge", 0.0851, 0.2348, 0.2374], ["O", 0.4928, 0.2917, 0.3228], ["O", 0.4458, 0.6208, 0.4044], ["O", 0.5366, 0.7519, 0.8853], ["O", 0.0891, 0.1497, 0.3503], ["O", 0.7697, 0.0322, 0.1362], ["O", 0.4414, 0.8852, 0.2141], ["Ge", 0.8622, 0.3215, 0.0997], ["O", 0.1668, 0.3488, 0.2493], ["O", 0.3209, 0.8987, 0.4092], ["O", 0.8544, 0.5171, 0.5824], ["Ge", 0.1346, 0.0231, 0.107], ["Ge", 0.6219, 0.6425, 0.9165], ["Ba", 0.0919, 0.7502, 0.0322], ["O", 0.7204, 0.5564, 0.3583], ["O", 0.1723, 0.508, 0.4837], ["O", 0.2048, 0.0557, 0.773], ["Ge", 0.8684, 0.3675, 0.5872], ["O", 0.7505, 0.6446, 0.9915], ["O", 0.1601, 0.9616, 0.9737], ["Ge", 0.6478, 0.7262, 0.6625]]}, "run_times": ["r²SCAN and HSE06 on the channel's crystal in our DFT code (8 atoms): 8 s on 16 vCPUs (Intel Xeon).", "melt, quench and vibrations of the glass with PET-MAD, 6 runs (104 atoms): 1,744 to 1,913 s each on 4 vCPUs (AMD EPYC).", "r²SCAN relaxation of the glass in our DFT code, 6 runs (104 atoms): 133 to 1,072 s each on 16 vCPUs (AMD EPYC, Intel Xeon).", "levels of the glass in our DFT code, once with HSE06 and twice with dielectric-dependent PBE0, 6 runs (104 atoms): 379 to 655 s each on 16 vCPUs (AMD EPYC, Intel Xeon).", "melt and quench of the insulator on the channel with PET-MAD, 10 runs (279 atoms): 696 to 2,069 s each on 16 vCPUs (AMD EPYC, Intel Xeon).", "r²SCAN relaxation of the stack in our DFT code, 10 runs (375 atoms): 301 to 569 s each on 16 vCPUs (AMD EPYC, Intel Xeon)."]}